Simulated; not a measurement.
{"formula": "YVO4", "space_group": "Cmcm", "property": "point defect", "of": {"defect": "Mg on Y's site"}, "method": {"name": "r²SCAN supercell at one k-point, searched from several starting structures in PBEsol, relaxed in VASP, given its energies by single points in our DFT code, corrected for its size, and set against HSE06's band edges", "program": "VASP 6.6.1 for the supercells' structures, with our DFT code for their energies, our DFT code for the band edges and the permittivity, and pydefect 0.10.1 for the correction", "known_error": "Twenty-four acceptors' levels were 0.26 eV from measured ones on average, and mostly too deep, and localised holes were up to 0.8 eV too deep; formation energies were 0.5 eV off for Schottky and Frenkel pairs, nearly all in halides, and a like calculation of neutral oxygen vacancies was 0.8 eV off. All those tests but the oxygen vacancies' had VASP's energies for the supercells, and not our DFT code's. The cells weren't relaxed again in our DFT code, which would usually change the energies only slightly. A capture's relaxation and emission peak are more sensitive to that."}, "notes": ["Charges from +1 to −1 were calculated, in a supercell of 72 atoms whose images lie 9.7 Å apart. There, at one mean-value k-point, away from Γ, VASP relaxed nine defect structures with PBEsol, and then, with r²SCAN, the best at each charge that the defect held. A relaxation stops, often at its first step in the second functional, once it is predicted to gain under 4 meV more in the first or 8 meV in the second, and that gain is counted. One that runs out of steps may have up to 50 meV left. The size correction (after Kumagai and Oba) uses a static permittivity of 9.8 to 16.8 by axis.", "The remaining notes are on the crystal's structure and ground state.", "In our tests on thirteen oxides of pentavalent V, the gap in r²SCAN was from 13% narrower than the measured one to 30% wider, and more often wider."], "caution": "Some of these results are doubtful; see the notes after them.", "values": {"host_band_gap_eV": 4.88, "stable_charges": [1, 0, -1], "transition_levels": [{"charges": "+1/0", "above_valence_band_eV": 1.0, "below_conduction_band_eV": 3.88}, {"charges": "0/-1", "above_valence_band_eV": 1.09, "below_conduction_band_eV": 3.79, "kind": "hole localised at the defect"}], "formation_energy_with_fermi_level_at_valence_band_top_eV": {"+1": null, "0": 2.29, "-1": 3.38}, "formation_energy_with_fermi_level_in_mid_gap_eV": 0.94, "growth_for_these_energies": {"favours_the_defect": "most", "chemical_potentials_from_elements_at_0_K_eV": {"Mg": -5.2, "Y": -8.53}, "in_equilibrium_with": ["O₂ gas at 1000 K and 1 bar", "solid Mg₂V₂O₇ from the Materials Project"]}, "unpaired_electrons": {"+1": null, "0": 1, "-1": 0}, "capture_of_a_carrier": {"charge_before": 0, "captures": "electron", "zero_phonon_line_eV": 3.79, "relaxation_energy_eV": 1.12, "mean_phonon_energy_meV": 80, "huang_rhys_factor": 14.0, "classical_barrier_to_nonradiative_capture_eV": 1.59, "emission_peak_if_radiative_eV": 2.67, "emission_width_at_300_K_eV": 0.74}}, "structure": {"cell": {"a": 5.781, "b": 8.639, "c": 7.165}, "sites": [["Y", "4a", 0, 0, 0], ["V", "4c", 0, 0.3648, 0.25], ["O", "8f", 0, 0.2555, 0.0582], ["O", "8g", 0.2452, 0.9757, 0.25]], "relaxed_in": "r²SCAN", "starting_structure": "a calculated one from the Open Quantum Materials Database"}, "ground_state": {"method": "r²SCAN", "program": "our DFT code", "energy_above_hull_meV_per_atom": 97, "magnetic_order": "none"}, "notes_on_the_results": {"notes": ["Aligned by the mean electrostatic potential, HSE06's valence-band top lies 0.68 eV below r²SCAN's, and its conduction-band bottom 0.53 eV above r²SCAN's, whose gap is 3.66 eV with the supercell's settings. Unless it is said below, a deep level stays put while those edges move, so its depth changes by that edge's shift.", "The formation energies and levels are from single points in our DFT code with r²SCAN, at the same k-point, on the structures that VASP relaxed: the perfect cell's and the defect's at charges of +1, 0 and −1, and also as the trapped hole distorts it. The elements' energies are our DFT code's too, as the chemical potentials are. The structures, the spins, the orbitals that decide which states count and the relaxation that follows a capture are VASP's. So are r²SCAN's own gap and band edges above, and the energy by which the perfect crystal traps a carrier, which therefore compares only roughly with the energies here.", "At the level (0/−1) the hole is localised on a single O (one with 1 Mg and 1 V neighbours). Its energy is taken from the orbital that it empties, in the distorted cell with that orbital filled, since r²SCAN would spread it out, and moves with the valence-band top from r²SCAN to HSE06.", "At a charge of −1, it has 6 O at 2.08 to 2.23 Å, where Y had 6 O at 2.25 to 2.29 Å. At a charge of +1, it has 5 O at 2.00 to 2.33 Å, where Y had 6 O at 2.25 to 2.29 Å (of which 1 O is now 2.47 Å away), and lies 0.3 Å off the site, and 2 O atoms have moved 0.8 Å off their sites, and two O have formed a bond of 1.48 Å. At a charge of 0 the defect has the localised hole. 68% of its orbital is on one O, with 14% in all on two more O and 7% on one V nearby. The first O's bond to V, of 1.66 Å, lengthens by 0.13 Å, and its bond to Mg, of 2.08 Å, lengthens by 0.11 Å.", "At a charge of 0 the defect can capture an electron from the conduction-band bottom, which frees 3.79 eV. The atoms then move, by 2.5 amu^½ Å in mass-weighted distance, and give 1.12 eV to phonons, so the emission peaks at 2.67 eV. Of that relaxation, 0.36 eV is the correction for the cell's size, mostly for the ions' polarisation beyond it. The motion and its forces are only those within the cell. By the forces that set off that motion, the phonons' mean energy is 80 meV, and so the Huang–Rhys factor is 14. That makes the band 0.71 eV wide at half its height in the cold, and 0.74 eV at 300 K. The two states' parabolas cross 1.6 eV up, which is the classical barrier to capture without light. Any error in HSE06's gap passes into these energies. Stiff modes rule the phonons' mean energy, so the Huang–Rhys factor is a lower bound. The electron is taken from its band's edge, though by this method it first traps itself in this crystal, by 0.65 eV, which would lower the zero-phonon line by as much. In our tests in GaN, this method's emission peaks were 0.15 to 0.9 eV too low.", "By this method a hole also traps itself in the perfect crystal, by 0.57 eV, so no more than the rest of its depth binds it to the defect.", "O₂ is taken as no richer than at 1000 K and 1 bar, and all else is at 0 K. With the Fermi level less than 1.50 eV below the conduction-band bottom its energy is below zero, so it would form until it had pushed the Fermi level back.", "The charge 0 is stable by only 0.05 eV, which is within this method's error, so it may not be stable at all. This Mg has no valence electron left to give once the defect's charge is −1, so at +1 the further holes are on the host's atoms. Only the nearest neighbours are listed, so longer bonds may be left out. In such a compound of V, HSE06's gap may be too wide as well as too narrow, and the levels' depths err with it. The edges' error also passes into the formation energies of charged states, and of those with a shallow or localised carrier.", "With two or more holes, this defect may have a lower structure than the search found, since two O atoms can then bond, and not every pair was tried. So the values that this is likeliest to change aren't given, and the others are for the structures that were found.", "The remaining notes are on the crystal's structure and ground state.", "The crystal lies 97 meV per atom above another structure of this formula, a measured one (COD 9009764) in space group I4_1/amd."]}, "run_times": {"this_property": ["Our DFT code, r²SCAN single point (12 atoms, 48 k-points): 8 s on 4 vCPUs (Intel Xeon).", "Our DFT code, HSE06 single point with band energies (12 atoms, 32 k-points, bands at 1 k-point): 20 s on 16 vCPUs (AMD EPYC).", "Our DFT code, r²SCAN single point with band energies (12 atoms, 120 k-points, bands at 4 k-points): 14 s on 4 vCPUs (Intel Xeon).", "Our DFT code, r²SCAN DFPT Γ-point phonons, permittivity and Born charges with their ground state (12 atoms, 48 k-points, further k-points of its own for the field's response): 18 s on 16 vCPUs (AMD EPYC).", "pydefect, finite-size charge corrections, 15 runs: 2 to 6 s each on 4 vCPUs, summing to 57 s.", "Our DFT code, r²SCAN single point, 5 runs (72 atoms, 1 k-point): from 16 s (charged cell) to 51 s on 4 vCPUs (Intel Xeon), summing to 2.4 min.", "Our DFT code, r²SCAN single point with band energies (12 atoms, 120 k-points, bands at 16 k-points): 14 s on 4 vCPUs (Intel Xeon).", "Its runs, timed or not, include those on the perfect crystal, and any on an element, but not those behind its hull of competing phases."]}}